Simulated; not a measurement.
{"formula": "Zn2InSiAs4", "space_group": "I-42m", "property": "relaxed structure and formation energy", "method": {"name": "r²SCAN", "program": "dft", "known_error": "On compounds other than oxides and halides in our tests, it missed measured formation enthalpies by 0.06 eV per atom and volumes by 1.6% on average. Its competing phases and elements may have used any of our builds. Put on one zero, their energies agreed within 0.13 meV per atom in nine of ten, but about one magnetic run in fifty ended in another state."}, "notes": ["A learned potential took the relaxation's first steps, and DFT finished it. No distortion of lower symmetry was looked for, except any that an order of spins or orbitals brings, so the crystal may be unstable against one.", "The hull is built from a list of measured and predicted phases of these elements, in the same method. Most of those were relaxed by a learned potential and then loosely by DFT, which in a few left the potential's cell as it was.", "The states at the Fermi level are averaged over about 0.1 eV.", "Our list of phases has no other structure of this formula, so none was compared."], "values": {"formation_energy_eV_per_atom": -0.236, "energy_above_hull_meV_per_atom": 57, "cohesive_energy_eV_per_atom": 2.92, "band_gap_eV": 0.0, "states_at_fermi_level_per_eV_per_atom": 0.44, "unenhanced_sommerfeld_coefficient_mJ_per_K2_per_mol_of_atoms": 1.03, "density_g_per_cm3": 5.13, "volume_Å3_per_atom": 23.2, "magnetic_order": "none", "dimensions_of_bonding": 3, "is_polar": false, "nearest_neighbours_Å": {"Si–As": 2.37, "Zn–As": 2.45, "In–As": 2.63}, "neighbours": {"Zn": "4 As at 2.45 Å [ZnAs₄ tetrahedron]", "In": "4 As at 2.63 Å [InAs₄ tetrahedron]", "Si": "4 As at 2.37 Å [SiAs₄ tetrahedron, angles 103 to 113°]", "As": "1 Si at 2.37 Å, 2 Zn at 2.45 Å and 1 In at 2.63 Å"}, "lowest_mixture_of_other_formulas": [{"formula": "ZnSiAs2", "space_group": "I-42d", "share_of_atoms": 0.5, "formation_energy_eV_per_atom": -0.279, "structure_is_from": "the Materials Project"}, {"formula": "InAs", "space_group": "F-43m", "share_of_atoms": 0.25, "formation_energy_eV_per_atom": -0.39, "structure_is_from": "the Materials Project"}, {"formula": "Zn3As2", "space_group": "I4_1/acd", "share_of_atoms": 0.156, "formation_energy_eV_per_atom": -0.221, "structure_is_from": "the Materials Project"}, {"formula": "ZnAs2", "space_group": "P2_1/c", "share_of_atoms": 0.094, "formation_energy_eV_per_atom": -0.223, "structure_is_from": "the Materials Project"}], "energy_above_that_mixture_meV_per_atom": 57}, "structure": {"cell": {"a": 5.692, "c": 11.457}, "sites": [["Zn", "4d", 0, 0.5, 0.25], ["In", "2a", 0, 0, 0], ["Si", "2b", 0, 0, 0.5], ["As", "8i", 0.2297, 0.2297, 0.3713]], "relaxed_in": "r²SCAN", "before_relaxation": {"source": "a calculated one from the Alexandria database", "space_group": "I-42m", "cell": {"a": 5.756, "c": 11.624}, "sites": [["Zn", "4d", 0, 0.5, 0.25], ["In", "2a", 0, 0, 0], ["Si", "2b", 0, 0, 0.5], ["As", "8i", 0.2298, 0.2298, 0.3714]]}}, "notes_on_the_results": {"notes": ["Through its 4 As, Zn shares corners with 4 Zn (Zn–As–Zn 110°), 4 In and 4 Si. Through its 4 As, In shares corners with 8 Zn and 4 Si. Through its 4 As, Si shares corners with 8 Zn and 4 In.", "The formation energy is relative to hcp Zn, tetragonal In, diamond Si and black As (not its usual form).", "No moments survive from a start with parallel spins."]}, "run_times": {"relaxation_and_ground_state": ["The learned potential PET-MAD, first guess at the structure, which DFT may not use (8 atoms): 14 s on 4 vCPUs (AMD EPYC).", "r²SCAN single point, 4 runs (8 atoms): from 8 s (200 k-points, light settings) to 28 s (200 k-points, spin-polarised, light settings) on 4 vCPUs (Intel Xeon), summing to 79 s.", "r²SCAN relaxation (8 atoms, 200 k-points, 5 steps): 37 s on 4 vCPUs (Intel Xeon).", "r²SCAN single point with band energies (8 atoms, 245 k-points, bands at 105 k-points): 23 s on 4 vCPUs (Intel Xeon).", "Together these used 10 vCPU-minutes."]}}